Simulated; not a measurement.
{"fragment": "(CH3)3CNH2", "formula": "C4H11N", "covered_by": "(EtCp)*, 4 in the cell, or 2.3 a nm²", "abbreviations": {"EtCp": "ethylcyclopentadienyl, C7H9"}, "face": "Mo(110)", "about": "Part of a network of reactions for the thermal atomic layer deposition of Mo on itself. The slab was cut from the crystal at rev-vdW-DF2's lattice (a = 3.149 Å), and is 6.7 Å thick, with its lowest 50% of atoms held. In rev-vdW-DF2's tests of this slab with Cl, CO and an adatom, a finer k-mesh than the energies' moved an energy of adsorption by up to 0.03 eV (1.5%), a wider cell (where the site was the same) by 0.02 eV (0.8%), and more held layers by 0.02 eV (0.9%), where the percentages are of those energies' mean size. ", "method": "Plane-wave PAW DFT in our DFT code. rev-vdW-DF2 made the structures and vibrations, from starts that learned potentials proposed, and r²SCAN+rVV10, optB88-vdW and RPBE are single points on those structures. optB88-vdW is close kin to rev-vdW-DF2, so their agreement shows little. RPBE has no dispersion, so it binds large fragments too weakly, to the slab and to each other. A star marks what is adsorbed. Energies are electronic, with no zero-point energy unless they say so. PET-MAD ran with D3 dispersion. The slab is Mo100, with its lowest 50 atoms held, in a cell of 1.75 nm² by 27.5 Å, with a dipole correction. Its k-mesh is 2×2 shifted for structures and 3×3 for energies, which are extrapolated from a Gaussian smearing of 0.2 eV. Each energy had a search for lower electronic states. rev-vdW-DF2's also tested for a magnet, and the other methods have spin only where it found one. In a bond or a structure the slab's atoms are marked (s) and the layer's (l), and z is from the slab's highest atom under the layer alone. Atoms count as bonded within 1.22 times the sum of their covalent radii plus 0.1 Å, and hollows of different stacking aren't told apart. Wavenumbers are with the slab held still, so by the reduced mass the stretch of a bond to one of its atoms is too low, by up to about half where that atom is much the lighter. The layer is held still too, so the stretch of a heavy atom's bond to one of its light atoms can be several times too low. The layer's copies are spectators, and whatever the equation names is added to them. Every structure has that same count, which stay whole on the slab but are arranged anew, and its energy is taken against the layer alone, as its own search arranged it, which needn't be the lowest way. What is added can squeeze the spectators into the rest of a small cell, which can cost more than on a wide face at this coverage. Only a metal atom that is added, bare or in a complex, may bond to spectators, and not if one of its ligands is their like. Any other bond to one counts as another species, and so as another step. Whether such a layer would form, or last at a process's temperature, isn't tested here.", "the_layer_alone_in_rev-vdW-DF2": {"copies_by_their_bonds": {"C to 1 Mo; C to 2 Mo (×4)": 3, "C to 1 Mo (×2); C to 2 Mo; C to 3 Mo (×2)": 1}}, "known_errors": ["Against 9 binding energies of H, O and small molecules on Ru, Rh and Ir, derived from measurements, the mean absolute error was 0.33 eV (29% of the mean size) in rev-vdW-DF2, 0.49 (43%) in r²SCAN+rVV10, 0.33 (29%) in optB88-vdW and 0.29 (25%) in RPBE. In rev-vdW-DF2, all of them were too strong. RPBE's error is mostly that of NH₃ and two alkanes, which it binds too weakly or not at all. In rev-vdW-DF2, 7 differences between them of over 0.2 eV (0.61 on average) were 25% off, and 100% had the right sign. So rev-vdW-DF2 missed our pass mark (0.2 eV and 25%, with differences under 50% off and 85% right in sign). Trends between faces are barely tested. No measured case had a halogen, a precursor or a large ligand, or was on Mo or a compound.", "That check is of clean faces. Among spectators only two values were checked, water's binding among O on Ru and CO's barrier to burning among O on Rh (with 0.44 of a layer, against the measured 0.5), and the mean absolute error was 0.18 eV (20% of the mean size) in rev-vdW-DF2, 0.33 (37%) in r²SCAN+rVV10, 0.18 (21%) in optB88-vdW and 0.27 (30%) in RPBE. These are too few for a pass.", "A lower arrangement may exist. A fragment that is no step's reactant has seldom had such a start.", "Of 161 random states and tops on covered faces, a search twice as long from another seed found one lower by over 0.1 eV for 29 (18%), by 1.12 eV at most, and only a higher one for 25. It found one for 1 of the 2 that had none.", "In 14 random cases with no spin in the narrower cells, VASP's r²SCAN+rVV10 gave the saddles' heights over their two ends within 0.008 eV of this program's on average (1.0% of their mean size), and 0.04 eV at worst."], "search": "The learned potential PET-MAD relaxed 73 starts, and then 32 changes to the lowest. Some were set aside, as two spectators came within bonding distance (1 start). Another learned potential relaxed the lowest again. DFT relaxed 5 of the proposed structures. The given state is from one that was taken from the path of a step.", "reaction": "(CH3)3CNH2(g) → (CH3)3CNH2*", "its_energy_eV": {"covered": {"rev-vdW-DF2": -0.74, "r²SCAN+rVV10": -0.84, "optB88-vdW": -0.92, "RPBE": 0.56, "range": "1.48 eV, 193% of their mean size (0.18 eV without RPBE)", "signs": "differ, but only by RPBE's"}, "clean": {"rev-vdW-DF2": -1.34, "r²SCAN+rVV10": -1.49, "optB88-vdW": -1.4, "RPBE": -0.36}}, "rise_from_the_clean_face_eV": {"rev-vdW-DF2": 0.6, "r²SCAN+rVV10": 0.65, "optB88-vdW": 0.48, "RPBE": 0.92, "range": "0.44 eV, 66% of their mean size (0.17 eV without RPBE)", "signs": "agree"}, "in_rev-vdW-DF2": {"bonded": "N to 1 Mo", "bonded_on_the_clean_face": "N to 1 Mo", "bonds_to_the_slab_Å": {"N14–Mo(s)": [2.41]}, "own_bonds_Å": {"C1–C5": 1.53, "C5–C6": 1.54, "C5–C10": 1.52, "C5–N14": 1.52}, "bader_charge_e": -0.0, "bader_charges_e": {"C1": -0.0, "C5": 0.31, "C6": 0.01, "C10": 0.0, "N14": -1.0}, "work_function_eV": {"the_layer_alone": 3.34, "with_it": 3.15}, "wavenumbers_cm-1": "56 81 88 117 172 190 250 287 303 343 372 393 443 482 514 722 850 909 918 938 978 982 1052 1087 1174 1236 1291 1343 1347 1372 1412 1418 1425 1441 1451 1455 1559 2828 2865 2930 2969 2973 2996 2999 3005 3009 3326 3383", "to_the_nearest_spectators_Å": ["H16–H(l) 1.86", "H11–H(l) 1.91", "C10–H(l) 2.53"], "structure_Å": "C1 0.00 0.00 3.57; H2 -0.47 -0.92 3.95; H3 0.41 -0.21 2.56; H4 0.84 0.24 4.24; C5 -0.98 1.18 3.53; C6 -1.74 1.29 4.85; H7 -2.33 0.38 5.05; H8 -1.04 1.42 5.69; H9 -2.42 2.15 4.85; C10 -0.19 2.46 3.28; H11 -0.84 3.35 3.29; H12 0.32 2.40 2.30; H13 0.58 2.59 4.06; N14 -1.98 1.00 2.41; H15 -2.62 1.81 2.46; H16 -2.58 0.20 2.63; Mo(s) -1.92 0.80 0.01; H(l) -1.67 -1.41 2.49; H(l) -2.32 4.12 2.38; H(l) 1.05 4.53 2.52"}, "notes": ["Some of the clean face's values are from a cell of another width."], "run_times": ["a search for a fragment's layers with the learned potential PET-MAD (244 atoms): 8,285 s on 16 vCPUs (AMD EPYC).", "anneals by molecular dynamics, and relaxations with a learned potential, and not DFT (164 atoms): 132 s on one shared H100.", "relaxations with a learned potential, and not DFT, 2 runs (164 to 180 atoms): 2 s each on one shared H100.", "rev-vdW-DF2 relaxation of a slab in our DFT code, 9 runs (164 to 180 atoms): 310 to 2,142 s each on 16 vCPUs (AMD EPYC, Intel Xeon).", "a run of our DFT code that needed more memory, 2 runs (164 to 180 atoms): 347 to 454 s each on 16 vCPUs (AMD EPYC).", "rev-vdW-DF2 single point on a slab in our DFT code, with a search for lower electronic states, 2 runs (164 to 180 atoms): 299 to 324 s each on 32 vCPUs (AMD EPYC).", "a search for a fragment's poses with the learned potential PET-MAD (116 atoms): 726 s on 16 vCPUs (AMD EPYC).", "a search for a fragment's poses among spectators with the learned potential PET-MAD (180 atoms): 1,083 s on 16 vCPUs (AMD EPYC).", "r²SCAN+rVV10 single point on a slab in our DFT code, with a search for lower electronic states, 2 runs (164 to 180 atoms): 360 to 598 s each on 16 vCPUs (AMD EPYC, Intel Xeon).", "optB88-vdW single point on a slab in our DFT code, with a search for lower electronic states, 2 runs (164 to 180 atoms): 128 to 160 s each on 16 vCPUs (AMD EPYC).", "RPBE single point on a slab in our DFT code, with a search for lower electronic states, 2 runs (164 to 180 atoms): 92 to 131 s each on 16 vCPUs (AMD EPYC).", "rev-vdW-DF2 single point on a slab in our DFT code, with a search for lower electronic states (164 atoms): 187 s on 16 vCPUs (Intel Xeon).", "rev-vdW-DF2 force constants of an adsorbate by finite differences in our DFT code, 3 runs (180 atoms): 1,662 to 2,597 s each on 16 vCPUs (AMD EPYC, Intel Xeon)."]}